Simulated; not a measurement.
{"formula": "Nb3Ir", "space_group": "Pm-3n", "property": "core-level shift in X-ray photoemission", "of": {"line": "Nb 3d", "reference": "niobium, in space group 229"}, "method": {"name": "r²SCAN without spin–orbit coupling, with a core electron lifted to the Fermi level on one atom in a supercell of 32 atoms, and the valence electrons relaxed (ΔSCF). Our own script subtracts the reference crystal's result", "program": "VASP 6.6.1", "known_error": "In our tests on 43 lines of metals it missed the measured shifts by 0.3 eV on average, and Pd's and Pt's in intermetallics were about 0.6 too high."}, "notes": ["A positive shift is a higher binding energy than the reference's. The initial-state part is from the level's depth in the ground state, and the screening part is positive where the hole is screened less well than in the reference. Satellites, vibrations and surfaces are left out.", "The level's depth is from the crystal's own cell, and the screening part from two runs of the supercell with the same settings, with the hole and without. There the hole's atom is a species of its own, and the others may have softer PAW files.", "The reference was calculated at its measured structure."], "values": {"binding_energy_from_the_fermi_level_eV": 203.06, "binding_energy_shift_eV": 0.76, "initial_state_part_eV": 0.68, "screening_part_eV": 0.08, "counted_from": "the Fermi level", "reference_counted_from": "the Fermi level"}, "structure": {"cell": {"a": 5.149}, "sites": [["Nb", "6c", 0.25, 0, 0.5], ["Ir", "2a", 0, 0, 0]], "relaxed_in": "r²SCAN", "starting_structure": "a measured one from the Crystallography Open Database"}, "ground_state": {"method": "r²SCAN", "program": "our DFT code", "energy_above_hull_meV_per_atom": 0, "magnetic_order": "none"}, "run_times": {"this_property": ["VASP, r²SCAN ground state with its core levels, 2 runs: 19 s (1 atom, 23×23×23 k-mesh) and 43 s (8 atoms, 686 k-points) on 16 vCPUs.", "VASP, r²SCAN ΔSCF core-level binding energy from a ground state and a core-hole run, 2 runs (4×4×4 k-mesh): 7.2 min (27 atoms) and 23 min (32 atoms) on 16 vCPUs (AMD EPYC).", "Together these used 8.3 vCPU-hours.", "Its runs, timed or not, include those on its reference."]}}